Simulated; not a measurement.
{"formula": "Rb2SnBr6", "space_group": "Fm-3m", "property": "Seebeck coefficient against doping and temperature", "of": {"carriers": "holes"}, "method": {"name": "Boltzmann equation at a constant relaxation time, on r²SCAN's bands with spin–orbit coupling and without rVV10", "program": "The DFT code and BoltzTraP2 26.3.1", "known_error": "In our only tests with gaps over 1 eV in r²SCAN, on three oxides and TiCoSb, whose gaps reach 2.2 eV, it fell short of all 14 measured coefficients, typically by a third."}, "notes": ["BoltzTraP2 interpolated the bands from 43 k-points that symmetry leaves distinct, and misses further points near the edges by about 1 meV.", "Each mass is that of one parabolic band with as many holes and the same conductivity or Seebeck coefficient.", "While one sign of carrier conducts, the coefficient depends on how the relaxation time changes with energy, and not on its length. The second set of values has scattering in proportion to the density of states, which in doped crystals missed measurements by more, nearly always falling short, and sometimes had the wrong sign.", "Doping only moves the Fermi level in the static crystal's bands, which is crude at 10²¹ per cm³. Phonon drag and polarons are left out, and whether the crystal can be so doped or so heated isn't calculated.", "The remaining notes are on the crystal's structure and ground state.", "The gap of a halide in r²SCAN+rVV10 is typically 25 to 35% too narrow, by our tests."], "caution": "Some of these results are doubtful; see the notes after them.", "structure": {"cell": {"a": 10.588}, "sites": [["Rb", "8c", 0.25, 0.25, 0.25], ["Sn", "4a", 0, 0, 0], ["Br", "24e", 0.2468, 0, 0]], "relaxed_in": "r²SCAN+rVV10", "starting_structure": "a calculated one from the Materials Project"}, "values": {"net_doping_per_cm3": [1e+18, 1e+19, 1e+20, 1e+21], "seebeck_coefficient_microvolt_per_K": {"300 K": [612, 415, 231, 100], "600 K": [724, 526, 331, 150], "900 K": [769, 572, 374, 182]}, "seebeck_coefficient_with_scattering_by_density_of_states_microvolt_per_K": {"300 K": [525, 328, 146, 48], "600 K": [641, 443, 250, 94], "900 K": [680, 506, 311, 131]}, "conductivity_over_relaxation_time_1e18_per_ohm_m_s": {"300 K": [0.02, 0.2, 1.9, 16], "600 K": [0.016, 0.16, 1.6, 14], "900 K": [0.013, 0.13, 1.3, 12]}, "undoped_seebeck_coefficient_microvolt_per_K": {"900 K": -565}, "undoped_seebeck_coefficient_with_scattering_by_density_of_states_microvolt_per_K": {"900 K": -828}, "undoped_conductivity_over_relaxation_time_1e18_per_ohm_m_s": {"900 K": 0.00081}, "undoped_carriers_of_each_sign_per_cm3": {"900 K": 9900000000000000.0}, "fermi_level_below_the_valence_band_top_eV": {"300 K": [-0.11, -0.05, 0.01, 0.12], "600 K": [-0.3, -0.18, -0.06, 0.09], "900 K": [-0.51, -0.33, -0.15, 0.05]}, "conductivity_mass_in_electron_masses": {"300 K": [1.4, 1.4, 1.4, 1.7], "600 K": [1.7, 1.7, 1.8, 2.0], "900 K": [2.1, 2.1, 2.1, 2.4]}, "seebeck_mass_in_electron_masses": {"300 K": [2.5, 2.5, 2.7, 3.6], "600 K": [3.0, 3.0, 3.0, 3.0], "900 K": [2.8, 2.8, 2.8, 2.7]}, "highest_power_factor_over_relaxation_time_1e10_W_per_m_K2_s": {"300 K": 16, "600 K": 32, "900 K": 39}, "doping_at_that_power_factor_per_cm3": {"300 K": 8e+20, "600 K": 8e+20, "900 K": 1e+21}, "seebeck_coefficient_at_that_power_factor_microvolt_per_K": {"300 K": 111, "600 K": 167, "900 K": 182}, "gap_of_these_bands_eV": 1.49}, "ground_state": {"method": "r²SCAN+rVV10", "program": "dft", "energy_above_hull_meV_per_atom": 0, "magnetic_order": "none"}, "notes_on_the_results": {"notes": ["The bands have a gap of 1.49 eV, against a gap of 1.58 eV without spin–orbit coupling.", "Within 0.3 eV of their top, the valence bands have maxima at Γ (one valley, shared by 2 bands).", "At 900 K and light doping, the undoped crystal's own electrons and holes shrink the second set's values, which then hang on the gap.", "The undoped values hang on the gap, and the coefficient above all on the assumption that electrons and holes have the same relaxation time. At 900 K they hold only for a perfect crystal, since a real one's defects can outnumber so few carriers. At 900 K the coefficient can be tens of μV/K off, since the sums count no state over 18 kT from the Fermi level. At 300 and 600 K the gap is too wide for the sums to give them.", "The highest power factor is sought among the dopings of 10¹⁷ to 10²¹ per cm³ that give the coefficient the carriers' own sign, and leave the Fermi level within 0.5 eV of the gap. At 900 K it is still rising at one of those limits."]}, "run_times": {"this_property": ["r²SCAN single point, 2 runs (9 atoms): 6 s (3×3×3 k-mesh) and 6 s (5×5×5 k-mesh) on 4 vCPUs (AMD EPYC).", "r²SCAN single point with band energies, 2 runs (9 atoms, 3×3×3 k-mesh): 4 s (bands at 2 k-points) and 7 s (bands at 20 k-points) on 4 vCPUs (AMD EPYC).", "r²SCAN+SOC single point with band energies, 2 runs (9 atoms, 3×3×3 k-mesh, bands at 10 k-points): 12 to 15 s each on 4 vCPUs (AMD EPYC).", "r²SCAN+SOC single point with band energies (9 atoms, 3×3×3 k-mesh, bands at 51 k-points): 13 s on 16 vCPUs (AMD EPYC).", "BoltzTraP2, band interpolation and Boltzmann transport (9 atoms, 12 bands, 43 irreducible k-points): 4 s on 4 vCPUs (Intel Xeon).", "BoltzTraP2, band interpolation and search for valleys (9 atoms, 12 bands, 43 irreducible k-points): 2 s on 4 vCPUs (Intel Xeon).", "Together these used 7.2 vCPU-minutes."]}}